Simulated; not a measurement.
{"formula": "AgVO3", "space_group": "R-3", "property": "Bader charges", "method": {"name": "r²SCAN, with Bader's analysis of the density", "program": "our DFT code", "known_error": "In our tests on over 100 crystals, our DFT code's and VASP's mean charges of an element differed by 0.01 e in the median, and by about 0.3 e at most, in perchlorates, where our DFT code's match a calculation with all the electrons."}, "notes": ["A Bader charge is not an oxidation state: in a salt it's usually smaller, and in an alloy it also counts how the atoms share the space.", "Our own script averages the atoms' charges, and gives any maximum of the density on a bond between two like atoms of a non-metal or metalloid to those atoms.", "The remaining notes are on the crystal's structure and ground state.", "r²SCAN puts Cu's and Ag's filled d levels too high, so such a compound's gap is typically 0.8 to 1.5 eV too narrow, and can close."], "structure": {"cell": {"a": 5.025, "c": 16.282}, "sites": [["Ag", "6c", 0, 0, 0.1456], ["V", "6c", 0, 0, 0.3526], ["O", "18f", 0.003, 0.3889, 0.9342]], "relaxed_in": "r²SCAN", "starting_structure": "a calculated one from the Open Quantum Materials Database"}, "values": {"mean_charges_e": {"Ag": 0.8, "V": 2.29, "O": -1.03}, "mean_basin_volumes_Å3": {"Ag": 16.3, "V": 6.5, "O": 12.2}}, "ground_state": {"method": "r²SCAN", "program": "our DFT code", "energy_above_hull_meV_per_atom": 24, "magnetic_order": "none"}, "notes_on_the_results": {"notes": ["The remaining notes are on the crystal's structure and ground state.", "The crystal lies 24 meV per atom above another structure of this formula, one from the Materials Project in space group Cm."]}, "run_times": {"this_property": ["Our DFT code, r²SCAN single point with Bader charges (10 atoms, 400 k-points): 15 s on 4 vCPUs (Intel Xeon)."]}}